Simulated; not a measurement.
{"formula": "Y6MoO12", "space_group": "R-3", "property": "point defect", "of": {"defect": "Nb on Mo's site"}, "method": {"name": "DD-RSH-CAM supercell at one k-point, with the atoms relaxed from where r²SCAN left them after a search in PBEsol, and corrected for its size, with r²SCAN's changes of energy in a larger supercell of 152 atoms", "program": "VASP 6.6.1, with our DFT code for the band gap and the permittivities, and pydefect 0.10.1 for the correction", "known_error": "Four deep acceptors' levels were 0.4 to 1.2 eV deeper than measured; those tests had no larger supercell and no relaxation in the hybrid."}, "notes": ["Charges from +1 to −1 were calculated, in a supercell of 76 atoms whose images lie 9.8 Å apart. There, at one mean-value k-point, away from Γ, VASP relaxed twelve defect structures with PBEsol, and then, with r²SCAN, the best at each charge that the defect held. A relaxation stops, often at its first step in the second functional, once it is predicted to gain under 4 meV more in the first or 8 meV in the second, and that gain is counted. One that runs out of steps may have up to 50 meV left. The size correction (after Kumagai and Oba) uses a static permittivity of 18 to 32 by axis.", "Where Nb has a partly filled d or f shell, its levels are less sure, since its starting structures and spins come from semilocal functionals, and a hybrid too can misplace such a shell.", "This Nb has no valence electron left to give once the defect's charge is −1, so at +1 the further holes are on the host's atoms. Only the nearest neighbours are listed, so longer bonds may be left out.", "The remaining notes are on the crystal's structure and ground state.", "The gap in r²SCAN is typically 20 to 30% too narrow, by our tests."], "caution": "Some of these results are doubtful; see the notes after them.", "structure": {"cell": {"a": 9.75, "c": 9.326}, "sites": [["Y", "18f", 0.0424, 0.2551, 0.6439], ["Mo", "3a", 0, 0, 0], ["O", "18f", 0.032, 0.2235, 0.4003], ["O", "18f", 0.038, 0.1828, 0.8879]], "relaxed_in": "r²SCAN", "starting_structure": "a calculated one from the Materials Cloud three-dimensional crystals database, as copied in the data set Massive Atomic Diversity"}, "values": {"host_band_gap_eV": 5.13, "stable_charges": [1, -1], "transition_levels": [{"charges": "+1/-1", "above_valence_band_eV": 1.75, "below_conduction_band_eV": 3.39}]}, "ground_state": {"method": "r²SCAN", "program": "our DFT code", "energy_above_hull_meV_per_atom": 0, "magnetic_order": "none"}, "notes_on_the_results": {"notes": ["VASP then relaxed the perfect cell and three of the defect's structures in DD-RSH-CAM, on the same lattice. The perfect cell's atoms moved by up to 0.04 Å, which gained 0.31 eV, and the defect's structures were given the same moves beforehand. The valence-band top is the perfect cell's highest level, moved by r²SCAN's step from its k-point to the true top. The gap of 5.13 eV is DD-RSH-CAM's by our DFT code on r²SCAN's structure, plus the 0.40 eV by which relaxing widened it at the cell's k-point. DD-RSH-CAM's share of exact exchange falls from 100% at short range to 22% at long range, which is the inverse of the crystal's electronic permittivity, and is half way between at 0.3 Å. Where a band edge is made of d levels whose shell isn't full, DD-RSH-CAM's gap can be far too wide: by 1 to 3 eV in the monoxides from MnO to NiO (Liu et al., 2020, J. Phys.: Condens. Matter 32, 015502). In our tests it is 0.7 eV too wide in TiO₂, whose shell is empty, and in LiCoO₂, whose cobalt has no moment, it is 6.5 eV where HSE06 gives 4.2.", "With r²SCAN, VASP also relaxed the states that are stable or nearly so in a larger supercell, of 152 atoms whose images lie 12.9 Å apart, and corrected them likewise. That changed their energies by −0.05 eV at +1, +0.03 eV at 0 and +0.02 eV at −1. DD-RSH-CAM wasn't run in that cell, and its energies at those charges are given the same changes.", "As the Fermi level rises through the gap, the defect's charge goes from +1 to −1. (+1/−1) lies 1.75 eV above the valence-band top and 3.39 eV below the conduction-band bottom. It takes more than one electron at once (negative U), and there the charge 0 lies 0.23 eV higher.", "Counting from the valence-band top, the study from r²SCAN's energies, in HSE06's gap of 3.6 eV, has (+1/0) unsettled at 0.44 eV; (0/−1) at 0.91 eV. That puts (0/−1) 2.73 eV below HSE06's conduction-band bottom. That study's energy at a charge of 0 isn't plain r²SCAN's, whose self-interaction tends to spread a carrier. The trapped hole's energy is taken from its orbital, as calculated in the same structure without that carrier.", "At a charge of −1, it has 6 O at 2.02 Å, where Mo had 6 O at 1.91 Å. At a charge of +1, it has 6 O at 1.89 to 2.11 Å, where Mo had 6 O at 1.91 Å, and lies 0.3 Å off the site, and 2 O atoms have moved 0.7 to 0.8 Å off their sites, and two O have formed a bond of 1.47 Å.", "The defect's own relaxation in DD-RSH-CAM gained 0.03 eV at +1, 0.07 eV at 0 and 0.02 eV at −1. With self-interaction taken out, the study in r²SCAN traps a hole 0.91 eV from the valence-band top, at a charge of 0. Methods can differ by half an eV or more on such a carrier, even on one structure.", "The following capture's numbers are only for information, and aren't settled, since one of its two states isn't counted as stable. At a charge of 0 the defect can capture an electron from the conduction-band bottom, which frees 3.62 eV. The atoms then move, by 3.2 amu^½ Å in mass-weighted distance, and give 1.54 eV to phonons, so the emission peaks at 2.08 eV. Of that relaxation, 0.34 eV is the correction for the cell's size, mostly for the ions' polarisation beyond it. The motion and its forces are only those within the cell. By the forces that set off that motion, the phonons' mean energy is 55 meV, and so the Huang–Rhys factor is 28. That makes the band 0.68 eV wide at half its height in the cold, and 0.77 eV at 300 K. The two states' parabolas cross 0.70 eV up, which is the classical barrier to capture without light. Any error in DD-RSH-CAM's gap passes into these energies. This capture is at the level (0/−1), 1.52 eV above the valence-band top and 3.62 eV below the conduction-band bottom. That isn't among the levels above, since the state at a charge of 0 misses being stable by 0.23 eV where it comes nearest. In that state, with one unpaired electron and 84% of the atoms' spin on two O, it has 6 O at 2.01 Å, where Mo had 6 O at 1.91 Å."]}, "run_times": {"this_property": ["Our DFT code, r²SCAN DFPT permittivity and Born charges with their ground state (19 atoms, 81 k-points, further k-points of its own for the field's response): 16 s on 16 vCPUs (AMD EPYC).", "Our DFT code, RPA@r²SCAN dielectric matrix at one q-point with its ground state (19 atoms, 4 k-points, 1,068 empty bands, 150 eV screening cutoff): 23 s on 16 vCPUs (AMD EPYC).", "Our DFT code, DD-RSH-CAM single point (19 atoms, 54 k-points): 72 s on 16 vCPUs (AMD EPYC).", "Our DFT code, DD-RSH-CAM's screened stand-in single point with band energies (19 atoms, 54 k-points, bands at 5 k-points): 2.8 min on 16 vCPUs (AMD EPYC).", "Our DFT code, r²SCAN single point (19 atoms, 54 k-points): 7 s on 4 vCPUs (Intel Xeon 6975P-C).", "Our DFT code, HSE06 single point with band energies (19 atoms, 54 k-points, bands at 5 k-points): 1.8 min on 16 vCPUs (AMD EPYC).", "Our DFT code, r²SCAN single point with band energies (19 atoms, 100 k-points, bands at 4 k-points): 10 s on 4 vCPUs (Intel Xeon Platinum 8488C).", "Our DFT code, r²SCAN DFPT Γ-point phonons, permittivity and Born charges with their ground state (19 atoms, 81 k-points, further k-points of its own for the field's response): 40 s on 16 vCPUs (AMD EPYC).", "pydefect, finite-size charge corrections, 22 runs: 2 to 4 s each on 4 vCPUs, summing to 54 s.", "Its runs, timed or not, include those on the perfect crystal, and the semilocal search for the defect's structures."]}}